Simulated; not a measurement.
{"formula": "Ca2RhGe", "space_group": "Amm2", "property": "relaxed structure and formation energy", "method": {"name": "r²SCAN", "program": "dft", "known_error": "On alloys and other crystals with few anions or none in our tests, it missed measured formation enthalpies by 0.05 eV per atom and volumes by 1.5% on average. Its competing phases and elements may have used any of our builds. Put on one zero, their energies agreed within 0.13 meV per atom in nine of ten, but about one magnetic run in fifty ended in another state."}, "notes": ["A learned potential took the relaxation's first steps, and DFT finished it. No distortion of lower symmetry was looked for, except any that an order of spins or orbitals brings, so the crystal may be unstable against one.", "The hull is built from a list of measured and predicted phases of these elements, in the same method. Most of those were relaxed by a learned potential and then loosely by DFT, which in a few left the potential's cell as it was.", "In our tests the cohesive energies of 22 transition metals missed by 0.4 eV per atom on average, and a compound carries its elements' errors in proportion.", "The states at the Fermi level are averaged over about 0.1 eV.", "A label such as Ca1 counts that element's sites, in the structure's order.", "The formation energy is relative to fcc Ca, fcc Rh and diamond Ge.", "Our list of phases has no other structure of this formula, so none was compared."], "values": {"formation_energy_eV_per_atom": -0.636, "energy_above_hull_meV_per_atom": 90, "cohesive_energy_eV_per_atom": 4.01, "band_gap_eV": 0.0, "states_at_fermi_level_per_eV_per_atom": 0.52, "unenhanced_sommerfeld_coefficient_mJ_per_K2_per_mol_of_atoms": 1.23, "density_g_per_cm3": 4.35, "volume_Å3_per_atom": 24.38, "magnetic_order": "none", "dimensions_of_bonding": 3, "is_polar": true, "nearest_neighbours_Å": {"Rh–Ge": 2.4, "Ca–Ge": 3.04, "Ca–Rh": 3.05}, "neighbours": {"Ca1": "3 Rh (2 at 3.05 and 1 at 3.11 Å), 4 Ge at 3.21 Å and 6 Ca (2 at 3.63 and 4 at 3.79 Å)", "Ca2": "3 Ge (2 at 3.04 and 1 at 3.13 Å), 4 Rh at 3.20 Å and 6 Ca (2 at 3.63 and 4 at 3.79 Å)", "Rh": "2 Ge at 2.40 Å (122° apart) and 7 Ca (2 at 3.05, 1 at 3.11 and 4 at 3.20 Å)", "Ge": "2 Rh at 2.40 Å (122° apart) and 7 Ca (2 at 3.04, 1 at 3.13 and 4 at 3.21 Å)"}, "lowest_mixture_of_other_formulas": [{"formula": "Ca3Rh2Ge2", "space_group": "Pbcm", "share_of_atoms": 0.729, "formation_energy_eV_per_atom": -0.805, "structure_is_from": "Alexandria"}, {"formula": "Ca5Rh2", "space_group": "C2/c", "share_of_atoms": 0.146, "formation_energy_eV_per_atom": -0.333, "structure_is_from": "Alexandria"}, {"formula": "Ca2Ge", "space_group": "Pnma", "share_of_atoms": 0.125, "formation_energy_eV_per_atom": -0.723, "structure_is_from": "the Materials Project"}], "energy_above_that_mixture_meV_per_atom": 90}, "structure": {"cell": {"a": 4.203, "b": 4.482, "c": 10.354}, "sites": [["Ca", "2a", 0, 0, 0], ["Ca", "2b", 0.5, 0, 0.2864], ["Rh", "2a", 0, 0, 0.7], ["Ge", "2b", 0.5, 0, 0.5884]], "relaxed_in": "r²SCAN", "before_relaxation": {"source": "a calculated one from the Alexandria database", "space_group": "Amm2", "cell": {"a": 4.117, "b": 4.509, "c": 10.587}, "sites": [["Ca", "2a", 0, 0, 0], ["Ca", "2b", 0.5, 0, 0.2858], ["Rh", "2a", 0, 0, 0.7074], ["Ge", "2b", 0.5, 0, 0.5862]]}}, "notes_on_the_results": {"notes": ["No lower state came from starting with parallel or opposed spins."]}, "run_times": {"relaxation_and_ground_state": ["The learned potential PET-MAD, first guess at the structure, which DFT may not use (4 atoms): 13 s on 4 vCPUs (AMD EPYC).", "r²SCAN single point, 8 runs: from 7 s (4 atoms, 336 k-points, light settings) to 24 s (8 atoms, 168 k-points, spin-polarised, light settings) on 4 vCPUs, summing to 1.9 min.", "r²SCAN single point (8 atoms, 192 k-points, spin-polarised, light settings): 6 s on 16 vCPUs (AMD EPYC).", "r²SCAN relaxation (4 atoms, 432 k-points, 7 steps): 20 s on 4 vCPUs (AMD EPYC).", "r²SCAN relaxation (4 atoms, 2,160 k-points, 7 steps): 21 s on 16 vCPUs (AMD EPYC).", "r²SCAN single point with band energies (4 atoms, 480 k-points, bands at 347 k-points): 18 s on 4 vCPUs (Intel Xeon).", "Together these used 18 vCPU-minutes."]}}